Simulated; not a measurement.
{"fragment": "SiH3SiH2", "formula": "Si2H5", "covered_by": "Cl*, 14 in the cell, or 8.9 a nm²", "face": "IrSi(011)", "about": "Part of a network of reactions for the thermal atomic layer deposition of IrSi on itself. The slab was cut from the crystal at rev-vdW-DF2's lattice (a = 5.556, b = 3.295, c = 6.265 Å), and is 7.4 Å thick, with its lowest 50% of atoms held and Si outermost. In rev-vdW-DF2 it had the lowest surface energy, by only 1 to 3%, of 38 endings of 9 low-index faces that aren't polar, each in its smallest cell, at chemical potentials midway between those of the film's equilibria with its two neighbouring solids. In rev-vdW-DF2's tests of this slab with Cl, CO and an adatom, a finer k-mesh than the energies' moved an energy of adsorption by up to 0.03 eV (1.6%), and more held layers by 0.07 eV (4.1%), where the percentages are of those energies' mean size.", "method": "Plane-wave PAW DFT in our DFT code. rev-vdW-DF2 made the structures and vibrations, from starts that learned potentials proposed, and r²SCAN+rVV10, optB88-vdW and RPBE are single points on those structures. optB88-vdW is close kin to rev-vdW-DF2, so their agreement shows little. RPBE has no dispersion, so it binds large fragments too weakly, to the slab and to each other. A star marks what is adsorbed. Energies are electronic, with no zero-point energy unless they say so. PET-MAD ran with D3 dispersion. The slab is Ir48Si48, with its lowest 48 atoms held, in a cell of 1.57 nm² by 25 Å, with a dipole correction. Its k-mesh is 2×2 shifted for structures and 2×2 shifted for energies, which are extrapolated from a Gaussian smearing of 0.2 eV. Each energy had a search for lower electronic states. rev-vdW-DF2's also tested for a magnet, and the other methods have spin only where it found one. In a bond or a structure the slab's atoms are marked (s) and the layer's (l), and z is from the slab's highest atom under the layer alone. Atoms count as bonded within 1.22 times the sum of their covalent radii plus 0.1 Å, and hollows of different stacking aren't told apart. Wavenumbers are with the slab held still, so by the reduced mass the stretch of a bond to one of its atoms is too low, by up to about half where that atom is much the lighter. The layer is held still too, so the stretch of a heavy atom's bond to one of its light atoms can be several times too low. The layer's copies are spectators, and whatever the equation names is added to them. Every structure has that same count, which stay whole on the slab but are arranged anew, and its energy is taken against the layer alone, as its own search arranged it, which needn't be the lowest way. What is added can squeeze the spectators into the rest of a small cell, which can cost more than on a wide face at this coverage. Only a metal atom that is added, bare or in a complex, may bond to spectators, and not if one of its ligands is their like. Any other bond to one counts as another species, and so as another step. Whether such a layer would form, or last at a process's temperature, isn't tested here.", "the_layer_alone_in_rev-vdW-DF2": {"copies_by_their_bonds": {"Cl to 1 Si": 8, "Cl to 2 Ir": 6}}, "known_errors": ["Against 9 binding energies of H, O and small molecules on Ru, Rh and Ir, derived from measurements, the mean absolute error was 0.33 eV (29% of the mean size) in rev-vdW-DF2, 0.49 (43%) in r²SCAN+rVV10, 0.33 (29%) in optB88-vdW and 0.29 (25%) in RPBE. In rev-vdW-DF2, all of them were too strong. RPBE's error is mostly that of NH₃ and two alkanes, which it binds too weakly or not at all. In rev-vdW-DF2, 7 differences between them of over 0.2 eV (0.61 on average) were 25% off, and 100% had the right sign. So rev-vdW-DF2 missed our pass mark (0.2 eV and 25%, with differences under 50% off and 85% right in sign). Trends between faces are barely tested. No measured case had a halogen, a precursor or a large ligand, or was on Mo or a compound.", "That check is of clean faces. Among spectators only two values were checked, water's binding among O on Ru and CO's barrier to burning among O on Rh (with 0.44 of a layer, against the measured 0.5), and the mean absolute error was 0.18 eV (20% of the mean size) in rev-vdW-DF2, 0.33 (37%) in r²SCAN+rVV10, 0.18 (21%) in optB88-vdW and 0.27 (30%) in RPBE. These are too few for a pass.", "A lower arrangement may exist. A fragment that is no step's reactant has seldom had such a start.", "Of 161 random states and tops on covered faces, a search twice as long from another seed found one lower by over 0.1 eV for 29 (18%), by 1.12 eV at most, and only a higher one for 25. It found one for 1 of the 2 that had none.", "In 14 random cases with no spin in the narrower cells, VASP's r²SCAN+rVV10 gave the saddles' heights over their two ends within 0.008 eV of this program's on average (1.0% of their mean size), and 0.04 eV at worst."], "search": "The learned potential PET-MAD relaxed 64 starts, and then 32 changes to the lowest. Some were set aside, as it bonded to a spectator (19 starts); it broke up (3 starts); a spectator rose out of contact with the slab (1 start). Another learned potential relaxed the lowest again. DFT relaxed 2 of the proposed structures.", "reaction": "2 SiH4(g) → SiH3SiH2* + 1.5 H2(g)", "its_energy_eV": {"covered": {"rev-vdW-DF2": -1.22, "r²SCAN+rVV10": -1.44, "optB88-vdW": -1.0, "RPBE": 0.18, "range": "1.62 eV, 169% of their mean size (0.44 eV without RPBE)", "signs": "differ, but only by RPBE's"}}, "in_rev-vdW-DF2": {"bonded": "Si to 2 Ir; H to 1 Ir", "bonded_on_the_clean_face": "Si to 2 Ir; Si to 1 Ir and 1 Si; H to 1 Si", "bonds_to_the_slab_Å": {"Si1–Ir(s)": [2.39, 2.52], "H3–Ir(s)": [1.67]}, "own_bonds_Å": {"Si1–H2": 1.51, "Si1–H3": 1.88, "Si1–Si4": 2.39, "Si4–H5": 1.49, "Si4–H6": 1.49, "Si4–H7": 1.49}, "bader_charge_e": 0.7, "bader_charges_e": {"Si1": 1.28, "H2": -0.62, "H3": -0.21, "Si4": 2.15, "H5": -0.63, "H6": -0.64, "H7": -0.63}, "work_function_eV": {"the_layer_alone": 5.97, "with_it": 5.78}, "wavenumbers_cm-1": "84 114 158 216 226 254 438 458 509 523 658 757 788 836 905 923 1841 2018 2162 2183 2199", "to_the_nearest_spectators_Å": ["H3–Cl(l) 2.64", "H3–Cl(l) 2.99", "Si1–Cl(l) 3.09"], "structure_Å": "Si1 0.00 0.00 1.03; H2 0.58 1.38 1.19; H3 -1.84 -0.33 0.84; Si4 -0.46 -0.67 3.28; H5 -1.50 -1.73 3.36; H6 -0.99 0.59 3.90; H7 0.79 -1.06 3.98; Ir(s) 0.78 -0.84 -1.07; Ir(s) -1.79 0.27 -0.72; Cl(l) -4.16 -0.22 2.09; Cl(l) -2.55 -3.23 0.99; Cl(l) 2.91 -0.43 1.97"}, "run_times": ["a search for a fragment's layers with the learned potential PET-MAD (120 atoms): 4,595 s on 16 vCPUs (AMD EPYC).", "anneals by molecular dynamics, and relaxations with a learned potential, and not DFT (110 atoms): 106 s on one shared H100.", "relaxations with a learned potential, and not DFT, 2 runs (110 to 117 atoms): 1 s each on one shared H100.", "rev-vdW-DF2 relaxation of a slab in our DFT code, 7 runs (110 to 117 atoms): 137 to 289 s each on 16 vCPUs (AMD EPYC, Intel Xeon).", "rev-vdW-DF2 single point on a slab in our DFT code, with a search for lower electronic states, 4 runs (110 to 117 atoms): 48 to 619 s each on 16 vCPUs (AMD EPYC, Intel Xeon).", "a search for a fragment's poses with the learned potential PET-MAD (103 atoms): 448 s on 16 vCPUs (Intel Xeon).", "a search for a fragment's poses among spectators with the learned potential PET-MAD (117 atoms): 312 s on 16 vCPUs (AMD EPYC).", "r²SCAN+rVV10 single point on a slab in our DFT code, with a search for lower electronic states, 2 runs (110 to 117 atoms): 251 to 424 s each on 16 vCPUs (Intel Xeon).", "optB88-vdW single point on a slab in our DFT code, with a search for lower electronic states, 2 runs (110 to 117 atoms): 38 to 41 s each on 16 vCPUs (AMD EPYC).", "RPBE single point on a slab in our DFT code, with a search for lower electronic states, 2 runs (110 to 117 atoms): 31 to 43 s each on 16 vCPUs (AMD EPYC, Intel Xeon).", "rev-vdW-DF2 force constants of an adsorbate by finite differences in our DFT code, 2 runs (117 atoms): 303 to 543 s each on 16 vCPUs (AMD EPYC)."]}